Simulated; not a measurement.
{"formula": "LaPS", "space_group": "Pnma", "property": "point defect", "of": {"defect": "interstitial H"}, "method": {"name": "r²SCAN supercell at one k-point, searched from several starting structures in PBEsol, corrected for its size, and set against HSE06's band edges", "program": "VASP 6.6.1, with our DFT code for the band edges and the permittivity, and pydefect 0.10.1 for the correction", "known_error": "Hydrogen's levels were 0.07 eV from measured ones on average in eight semiconductors; formation energies were 0.5 eV off for Schottky and Frenkel pairs, nearly all in halides, and a like calculation of neutral oxygen vacancies was 0.8 eV off."}, "notes": ["Charges from +1 to −1 were calculated, in a supercell of 96 atoms whose images lie 11.5 Å apart. There, at one mean-value k-point, away from Γ, VASP relaxed 15 defect structures with PBEsol, and then, with r²SCAN, the best at each charge that the defect held. A relaxation stops, often at its first step in the second functional, once it is predicted to gain under 4 meV more in the first or 8 meV in the second, and that gain is counted. One that runs out of steps may have up to 50 meV left. The size correction (after Kumagai and Oba) uses a static permittivity of 16.2 to 17.2 by axis.", "Aligned by the mean electrostatic potential, HSE06's valence-band top lies 0.26 eV below r²SCAN's, and its conduction-band bottom 0.01 eV below r²SCAN's, whose gap is 0.49 eV with the supercell's settings. Unless it is said below, a deep level stays put while those edges move, so its depth changes by that edge's shift.", "H₂ is taken as no richer than at 1000 K and 1 bar, and all else is at 0 K. Steam and hydrogen's other gaseous compounds are counted only as solids at 0 K, so in a crystal that hydrogen reduces easily the true formation energy is higher.", "Only its likeliest places were calculated, so a lower one may have been missed. Only the nearest neighbours are listed, so longer bonds may be left out."], "caution": "Some of these results are doubtful; see the notes after them.", "values": {"host_band_gap_eV": 0.74, "stable_charges": [1, 0], "further_charges_may_be_stable": true, "transition_levels": [{"charges": "+1/0", "above_valence_band_eV": null, "below_conduction_band_eV": null}], "formation_energy_with_fermi_level_at_valence_band_top_eV": {"+1": 0.73, "0": null, "-1": 2.37}, "formation_energy_with_fermi_level_in_mid_gap_eV": 1.1, "growth_for_these_energies": {"favours_the_defect": "most", "chemical_potentials_from_elements_at_0_K_eV": {"H": -0.71}, "in_equilibrium_with": ["H₂ gas at 1000 K and 1 bar"]}}, "structure": {"cell": {"a": 5.737, "b": 5.636, "c": 17.342}, "sites": [["La", "4c", 0.0163, 0.25, 0.1374], ["La", "4c", 0.483, 0.25, 0.8504], ["P", "8d", 0.1879, 0.0497, 0.503], ["S", "4c", 0.0144, 0.25, 0.311], ["S", "4c", 0.4876, 0.25, 0.6801]], "relaxed_in": "r²SCAN", "starting_structure": "a calculated one from the Materials Project"}, "ground_state": {"method": "r²SCAN", "program": "our DFT code", "energy_above_hull_meV_per_atom": 0, "magnetic_order": "none"}, "notes_on_the_results": {"notes": ["The level (+1/0) isn't settled: at a charge of 0, not every starting structure settled in the search for a distortion that traps its electron. It isn't known whether the defect can turn negative.", "At a charge of +1, it has 1 P at 1.47 Å.", "At a charge of −1 it or the atoms near it can rearrange, but the best such structure that was found misses being stable by 0.17 eV where it comes nearest: it has 2 P at 1.60 to 1.74 Å.", "Much of the conduction-band bottom lies on La, whose 4f levels r²SCAN misplaces, so the defect's levels are less sure than usual.", "These further numbers aren't settled. A state at a charge of 0 isn't counted, since a carrier might trap itself more deeply. If it is counted, then by r²SCAN's own states, at +1, 0 and −1, (+1/0) lies 0.38 eV inside the conduction band.", "These numbers aren't settled, and are only for information. With the Fermi level at the valence-band top, the formation energy came out at 1.46 eV or less at a charge of 0. A bound isn't a run's energy, but that of the next charge with a weakly bound carrier added.", "The remaining notes are on the crystal's structure and ground state.", "Learned potentials relaxed some other structures of this formula and put them higher, and DFT didn't calculate them, so one may still be lower.", "In r²SCAN, a gap as narrow as this crystal's is often half the real one, or less."]}, "run_times": {"this_property": ["Our DFT code, r²SCAN single point (24 atoms, 18 k-points): 19 s on 4 vCPUs (AMD EPYC).", "Our DFT code, HSE06 single point with band energies (24 atoms, 18 k-points, bands at 5 k-points): 3.4 min on 32 vCPUs (AMD EPYC).", "Our DFT code, r²SCAN single point with band energies (24 atoms, 36 k-points, bands at 4 k-points): 34 s on 4 vCPUs (AMD EPYC).", "Our DFT code, r²SCAN DFPT Γ-point phonons, permittivity and Born charges with their ground state (24 atoms, 50 k-points, further k-points of its own for the field's response): 3.5 min on 16 vCPUs (AMD EPYC).", "pydefect, finite-size charge corrections, 25 runs: 2 to 5 s each on 4 vCPUs, summing to 84 s.", "Its runs, timed or not, include those on the perfect crystal, and any on an element, but not those behind its hull of competing phases."]}}